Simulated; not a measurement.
{"formula": "Ba2LaNbO6", "space_group": "C2/m", "property": "point defect", "of": {"defect": "O vacancy", "site": ["O", "4i", 0.2738, 0, 0.2012]}, "method": {"name": "DD-RSH-CAM supercell at one k-point, with the atoms held where r²SCAN left them after a search in PBEsol, and corrected for its size, with a higher spin's energy counted from its closed shell's by a second code", "program": "VASP 6.6.1, with our DFT code for the band gap and the permittivities, our DFT code for the energy of a higher spin against its closed shell, and pydefect 0.10.1 for the correction", "known_error": "Seven anion vacancies' levels were 0.2 eV from measured ones on average. None of those checks against measurement had a state whose energy was counted from its closed shell's by a second code, as one is here."}, "notes": ["VASP then ran DD-RSH-CAM on three of the defect's structures and on the perfect cell, with the atoms held. Those are the states that were stable in r²SCAN or might become so, and the hybrid hasn't tested any other charge. The valence-band top is the perfect cell's highest level, moved by r²SCAN's step from its k-point to the true top, and the gap of 5.7 eV is DD-RSH-CAM's by our DFT code. DD-RSH-CAM's share of exact exchange falls from 100% at short range to 22% at long range, which is the inverse of the crystal's electronic permittivity, and is half way between at 0.3 Å. Where a band edge is made of d levels whose shell isn't full, DD-RSH-CAM's gap can be far too wide: by 1 to 3 eV in the monoxides from MnO to NiO (Liu et al., 2020, J. Phys.: Condens. Matter 32, 015502). In our tests it is 0.7 eV too wide in TiO₂, whose shell is empty, and in LiCoO₂, whose cobalt has no moment, it is 6.5 eV where HSE06 gives 4.2.", "The remaining notes are on the crystal's structure and ground state.", "In a wide-gap oxide of Ti, V, Nb, Ta, Mo or W, the gap in r²SCAN is typically 0 to 15% below the measured edge of absorption, by our tests."], "caution": "Some of these results are doubtful; see the notes after them.", "values": {"host_band_gap_eV": 5.74, "stable_charges": [2, 1, 0], "further_charges_may_be_stable": true, "transition_levels": [{"charges": "+2/+1", "above_valence_band_eV": 4.46, "below_conduction_band_eV": 1.28}, {"charges": "+1/0", "above_valence_band_eV": 5.01, "below_conduction_band_eV": 0.73}]}, "structure": {"cell": {"a": 10.529, "b": 6.092, "c": 6.171, "beta": 125.13}, "sites": [["Ba", "4i", 0.2478, 0, 0.7407], ["La", "2a", 0, 0, 0], ["Nb", "2d", 0, 0.5, 0.5], ["O", "4i", 0.2738, 0, 0.2012], ["O", "8j", 0.0402, 0.2687, 0.3152]], "relaxed_in": "r²SCAN", "starting_structure": "a measured one from the Crystallography Open Database"}, "ground_state": {"method": "r²SCAN", "program": "our DFT code", "energy_above_hull_meV_per_atom": 0, "magnetic_order": "none"}, "notes_on_the_results": {"notes": ["Charges from +2 to 0 were calculated, in a supercell of 60 atoms whose images lie 10.5 Å apart. There, at one mean-value k-point, away from Γ, VASP relaxed eight defect structures with PBEsol, and then, with r²SCAN, the best at each charge that the defect held. A relaxation stops, often at its first step in the second functional, once it is predicted to gain under 4 meV more in the first or 8 meV in the second, and that gain is counted. One that runs out of steps may have up to 50 meV left. The size correction (after Kumagai and Oba) uses a static permittivity of 35 to 61 by axis. Of two sites it is on the one that is lowest at a charge of +2, by 0.02 eV in PBEsol. Its other charges were started only there, and on another site its levels may differ.", "As the Fermi level rises through the gap, the defect's charge goes from +2 to +1, then 0. (+2/+1) lies 4.46 eV above the valence-band top and 1.28 eV below the conduction-band bottom. (+1/0) lies 5.01 eV above the valence-band top and 0.73 eV below the conduction-band bottom. No negative state was found to be stable in the gap.", "Counting from the valence-band top, the study from r²SCAN's energies, in HSE06's gap of 4.6 eV, has (+2/+1) at 3.73 eV; (+1/0) at 4.33 eV. That puts (+2/+1) 0.85 eV and (+1/0) 0.25 eV below HSE06's conduction-band bottom.", "At a charge of +2, its nearest Nb (at first 2.00 Å away) moves about 0.1 Å outwards, and its nearest La (at first 2.39 Å away) moves by under 0.05 Å on average. At a charge of +1, with one unpaired electron and 47% of the atoms' spin on one Nb and one La, its nearest Nb (at first 2.00 Å away) moves about 0.1 Å outwards, and its nearest La (at first 2.39 Å away) moves about 0.05 Å outwards. At a charge of 0, with two unpaired electrons and 51% of the atoms' spin on one Nb, its nearest Nb (at first 2.00 Å away) moves by under 0.05 Å on average, and its nearest La (at first 2.39 Å away) moves about 0.05 Å outwards.", "Where a closed shell's last filled and first empty orbitals lay close in energy and were at least partly localised, our DFT code relaxed it in r²SCAN both without spin and as a triplet. For the charge of 0, where they lay 0.54 eV apart, the triplet was then relaxed in VASP too, and there it lies 0.01 eV lower than the closed shell, and so takes its place. So the spin at 0 is unsure in r²SCAN. Our DFT code then ran DD-RSH-CAM on both spins, each held at its own structure in r²SCAN. The higher spin's energy is VASP's for the closed shell plus our DFT code's difference, and its atoms' spins are our DFT code's, by Hirshfeld's partition. In DD-RSH-CAM the triplet at 0 is 0.10 eV lower than the closed shell, and takes its place. That is too near for DD-RSH-CAM to settle the spin. No state with opposed spins and no net moment was sought.", "At a charge of 0, DD-RSH-CAM leaves a force of 0.8 eV/Å, net of any in the perfect cell, on an atom, so that state might gain up to some tenths of an eV by relaxing.", "No run was made at a negative charge, since the search stops where PBEsol shows no level of the defect's own for more electrons, so such a state isn't ruled out.", "Each charge's spin was chosen at a k-point that splits degenerate levels, and in PBEsol unless another came close there or a triplet was run as above, so a higher one may be the true one."]}, "run_times": {"this_property": ["Our DFT code, r²SCAN DFPT permittivity and Born charges with their ground state (10 atoms, 60 k-points, further k-points of its own for the field's response): 10 s on 16 vCPUs (AMD EPYC).", "Our DFT code, RPA@r²SCAN dielectric matrix at one q-point with its ground state (10 atoms, 4 k-points, 675 empty bands, 150 eV screening cutoff): 11 s on 16 vCPUs (AMD EPYC).", "Our DFT code, DD-RSH-CAM single point (10 atoms, 3×3×3 k-mesh): 16 s on 16 vCPUs (AMD EPYC).", "Our DFT code, DD-RSH-CAM's screened stand-in single point with band energies (10 atoms, 3×3×3 k-mesh, bands at 6 k-points): 63 s on 16 vCPUs (Intel Xeon).", "Our DFT code, r²SCAN single point (10 atoms, 60 k-points): 10 s on 4 vCPUs (Intel Xeon).", "Our DFT code, HSE06 single point with band energies (10 atoms, 3×3×3 k-mesh, bands at 6 k-points): 24 s on 16 vCPUs (AMD EPYC).", "Our DFT code, r²SCAN single point with band energies (10 atoms, 5×5×5 k-mesh, bands at 4 k-points): 19 s on 4 vCPUs (Intel Xeon).", "Our DFT code, r²SCAN DFPT Γ-point phonons, permittivity and Born charges with their ground state (10 atoms, 60 k-points, further k-points of its own for the field's response): 18 s on 16 vCPUs (AMD EPYC).", "pydefect, finite-size charge corrections, 9 runs: 2 s each on 4 vCPUs (Intel Xeon), summing to 18 s.", "Our DFT code, r²SCAN relaxation of a supercell's atoms, to compare its spins, 2 runs (59 atoms, 1 k-point): 3.0 min (4 steps) and 12 min (spin-polarised, 8 steps) on 4 vCPUs (Intel Xeon).", "Our DFT code, DD-RSH-CAM single point of a supercell, to compare its spins, 2 runs (59 atoms, 1 k-point): 2.1 min and 4.9 min (spin-polarised) on 4 vCPUs (Intel Xeon).", "Its runs, timed or not, include those on the perfect crystal, and the semilocal search for the defect's structures."]}}